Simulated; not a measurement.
{"formula": "(NH4)2Mg3(SO4)3(OH)2·2H2O", "space_group": "Cmc2_1", "property": "point defect", "of": {"defect": "Tm on Mg's site", "site": ["Mg", "8b", 0.085, 0.4602, 0.5432]}, "method": {"name": "r²SCAN+rVV10 supercell at one k-point, searched from several starting structures in PBEsol, corrected for its size, and set against HSE06's band edges, with the 4f electrons of Tm held in the core, as many as Tm³⁺ has", "program": "VASP 6.6.1, with our DFT code for the band edges and the permittivity, and pydefect 0.10.1 for the correction", "known_error": "This sort of defect wasn't checked systematically, but donors' levels deeper than 0.1 eV were 0.4 eV from measured ones on average, and anion vacancies' 0.6 eV; any level at which the 4f shell of Tm gains or loses an electron is missing, and so is any charge that needs one; formation energies were 0.5 eV off for Schottky and Frenkel pairs, nearly all in halides, and a like calculation of neutral oxygen vacancies was 0.8 eV off."}, "notes": ["Charges from +1 to −1 were calculated, in a supercell of 152 atoms whose images lie 9.7 Å apart. There, at one mean-value k-point, away from Γ, VASP relaxed 13 defect structures with PBEsol, and then, with r²SCAN+rVV10, the best at each charge that the defect held. A relaxation stops, often at its first step in the second functional, once it is predicted to gain under 4 meV more in the first or 8 meV in the second, and that gain is counted. One that runs out of steps may have up to 50 meV left. The size correction (after Kumagai and Oba) uses a static permittivity of 5.7 to 8.6 by axis. Of two sites it is on the one that is lowest at a charge of +1, by 0.00 eV in PBEsol. Its other charges were started only there, and on another site its levels may differ.", "Only the nearest neighbours are listed, so longer bonds may be left out.", "The remaining notes are on the crystal's structure and ground state.", "The gap in r²SCAN+rVV10 is typically 20 to 30% too narrow, by our tests."], "caution": "Some of these results are doubtful; see the notes after them.", "structure": {"cell": {"a": 17.955, "b": 7.447, "c": 9.773}, "sites": [["N", "8b", 0.1943, 0.0357, 0.0023], ["H", "4a", 0, 0.1958, 0.5068], ["H", "4a", 0, 0.473, 0.7565], ["H", "8b", 0.084, 0.1664, 0.7125], ["H", "8b", 0.1631, 0.2575, 0.7113], ["H", "8b", 0.1571, 0.0532, 0.5458], ["H", "8b", 0.219, 0.0207, 0.4177], ["H", "8b", 0.1677, 0.1528, 0.9777], ["H", "8b", 0.2354, 0.059, 0.0731], ["Mg", "4a", 0, 0.1984, 0.26], ["Mg", "8b", 0.085, 0.4602, 0.5432], ["S", "4a", 0, 0.1879, 0.939], ["S", "8b", 0.1725, 0.2994, 0.2694], ["O", "4a", 0, 0.0772, 0.8125], ["O", "4a", 0, 0.0707, 0.0606], ["O", "4a", 0, 0.3074, 0.4555], ["O", "4a", 0, 0.4531, 0.1753], ["O", "8b", 0.0672, 0.3026, 0.9363], ["O", "8b", 0.1136, 0.1605, 0.2592], ["O", "8b", 0.1189, 0.2325, 0.6549], ["O", "8b", 0.1605, 0.4091, 0.3931], ["O", "8b", 0.1711, 0.413, 0.1447], ["O", "8b", 0.2455, 0.209, 0.279]], "relaxed_in": "r²SCAN+rVV10", "starting_structure": "a measured one from the Crystallography Open Database"}, "values": {"stable_charges": null, "transition_levels": null, "formation_energy_with_fermi_level_at_valence_band_top_eV": null, "formation_energy_with_fermi_level_in_mid_gap_eV": null}, "ground_state": {"method": "r²SCAN+rVV10", "program": "our DFT code", "energy_above_hull_meV_per_atom": 0, "magnetic_order": "none"}, "notes_on_the_results": {"notes": ["The band edges are HSE06's, by our DFT code, 7.2 eV apart. Aligned by the mean electrostatic potential, HSE06's valence-band top lies 0.84 eV below r²SCAN+rVV10's, and its conduction-band bottom 0.48 eV above r²SCAN+rVV10's, whose gap is 5.91 eV with the supercell's settings. Unless it is said below, a deep level stays put while those edges move, so its depth changes by that edge's shift.", "The defect's levels aren't settled, since at a charge of 0 a run didn't finish or didn't settle.", "The study goes on without counting those runs of the defect, so none of the numbers below is settled. As the Fermi level rises through the gap, the defect's charge goes from +1 to 0, then −1. (+1/0) lies 5.26 eV above the valence-band top and 1.97 eV below the conduction-band bottom: its electron traps itself on and around one O (one with 1 S and 1 Tm neighbours). That comes from the closed shell's own orbital, counted from the band edge, which avoids the self-interaction that spreads such a carrier. This level moves with that edge, so HSE06's shift is no part of its depth. In our tests an electron that spreads this far over its neighbours came out up to 1 eV deeper than in HSE06, where that charge often wasn't stable. (0/−1) isn't settled: it comes out 6.42 eV above the valence-band top and 0.81 eV below the conduction-band bottom, but would move towards the trapped electron's level by as much as that one is too deep. The crossing (+1/−1) doesn't depend on that, and lies 5.84 eV above the valence-band top. A missing state could only deepen the donor level.", "At a charge of +1, it has 6 O at 2.15 to 2.26 Å, where Mg had 6 O at 2.03 to 2.11 Å. At a charge of −1, it has 1 H at 1.91 Å and 6 O at 2.21 to 2.32 Å, where Mg had 6 O at 2.03 to 2.11 Å, and one H atom has moved 1.4 Å towards the defect's site. At a charge of 0 the defect has the trapped electron. 33% of its orbital is on one O, with 32% in all on two more O and 24% on one S nearby. The first O's bond to S, of 1.49 Å, lengthens by 0.27 Å, and its bond to Tm, of 2.24 Å, shortens by 0.10 Å. The angle between those two bonds closes from 117° to 98°.", "Formation energy, not settled: 1.25 eV with the Fermi level in mid-gap (−2.36 eV at the valence-band top and 2.09 eV at the conduction-band bottom), with chemical potentials, counted from the elements at 0 K, of −6.98 eV for Tm and −3.99 eV for Mg, in equilibrium with elemental S, solid Mg(OH)₂ from the Materials Project, solid MgSO₄·H₂O from the Materials Project, solid Tm(OH)₃ from the Materials Project and solid MgSO₄·7H₂O from the Materials Project. By these energies the crystal can't form from H₂, N₂ and O₂ at 1000 K and 1 bar (−0.71 eV for H, −1.03 eV for N and −1.10 eV for O), so the growth that needs the least of those gases is taken, whether or not it is the best. Where the energy is below zero, the defect would form until it had moved the Fermi level.", "At a charge of 0 the defect can capture a hole from the valence-band top, which frees 5.26 eV. Its luminescence isn't settled, since its levels aren't, so these numbers are only for information. The atoms then move, by 4.8 amu^½ Å in mass-weighted distance, and give 3.84 eV to phonons, so the emission peaks at 1.43 eV. Of that relaxation, 0.40 eV is the correction for the cell's size, mostly for the ions' polarisation beyond it. The motion and its forces are only those within the cell. By the forces that set off that motion, the phonons' mean energy is 69 meV, and so the Huang–Rhys factor is 56. That makes the band 1.21 eV wide at half its height in the cold, and 1.30 eV at 300 K. The two states' parabolas cross 0.13 eV up, which is the classical barrier to capture without light. Any error in HSE06's gap passes into these energies.", "At a charge of 0 at least one starting structure didn't settle, or rearranged the whole cell, and is left out. The 4f electrons of Tm are held in the core, so any band edge, level or trapping that they would bring is left out."]}, "run_times": {"this_property": ["Our DFT code, r²SCAN single point, 2 runs (76 atoms): 16 s (3×3×3 k-mesh) and 31 s (72 k-points) on 16 vCPUs (AMD EPYC).", "Our DFT code, r²SCAN single point with band energies, 4 runs (76 atoms): from 21 s (3×3×3 k-mesh, bands at 10 k-points) to 41 s (3×3×3 k-mesh, bands at 34 k-points) on 16 vCPUs, summing to 2.0 min.", "Our DFT code, HSE06 single point with band energies (76 atoms, 12 k-points, bands at 1 k-point): 2.6 min on 32 vCPUs (Intel Xeon).", "Our DFT code, r²SCAN DFPT Γ-point phonons, permittivity and Born charges with their ground state (76 atoms, 3×3×3 k-mesh, further k-points of its own for the field's response): 18 min on 16 vCPUs (Intel Xeon).", "pydefect, finite-size charge corrections, 17 runs: 2 to 4 s each on 4 vCPUs, summing to 45 s.", "Its runs, timed or not, include those on the perfect crystal, and any on an element, but not those behind its hull of competing phases."]}}